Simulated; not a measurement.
{"formula": "Ca6Ga2N", "space_group": "Fm-3m", "property": "optical response and colour of a metal", "method": {"name": "r²SCAN", "program": "our DFT code", "known_error": "In our tests on 21 metals, its reflectance near 633 nm missed the measured one by 4 percentage points in the median, but by 19 to 28 in copper, TiN and AuAl₂, and in an earlier test by 38 in VN."}, "notes": ["The spectrum is that of independent particles, without local fields or spin–orbit coupling. The free electrons' damping isn't calculated, but taken as 0.1 eV. The transitions between bands are smeared by 0.1 eV, and their lifetimes, which would smooth peaks and dips, are left out.", "A reflectance is a flat surface's at normal incidence, and the colour is that of its mirror reflection in daylight. They and ε are means over polarisations. The film is free-standing and has that mean ε, and the sunlight is AM1.5G. The sphere is far smaller than the wavelength, and a value for a range is a mean over photon energy. The dip is the lowest clear local minimum from 390 to 750 nm, and its place is only rough.", "These are the figures of the magnetic order that is given, and can change much with that order. The plasma energy and colour can be far off if the moments are false.", "The lowest plasmon is taken as the first energy at which ε₁ rises through zero with an ε₂ under 2, or under 5 if that zero is sharp. The strongest peak of energy loss can lie far higher.", "The remaining notes are on the crystal's structure and ground state.", "r²SCAN can give a metal moments that are too large, or that the real one lacks, and can choose the wrong order."], "caution": "The crystal's structure or ground state is in some doubt; see the notes after the results.", "structure": {"cell": {"a": 9.833}, "sites": [["Ca", "24e", 0.2393, 0, 0], ["Ga", "8c", 0.25, 0.25, 0.25], ["N", "4a", 0, 0, 0]], "relaxed_in": "r²SCAN", "starting_structure": "a calculated one from the Alexandria database"}, "values": {"lowest_plasmon_eV": 1.09, "interband_onset_eV": null, "width_of_clear_window_above_plasmon_eV": 0.0, "reflectance_percent": {"450 nm": 37, "550 nm": 46, "633 nm": 45, "650 nm": 45}, "permittivity_at_633_nm": {"ε1": 4.3, "ε2": 15}, "dip_in_reflectance": {"wavelength_nm": 450, "reflectance_percent": 37}, "interband_ε2": {"0.5 eV": 11, "0.75 eV": 3.8, "1 eV": 2.2, "1.25 eV": 2.8, "1.5 eV": 6.8, "2 eV": 15, "3 eV": 9.6, "5 eV": 4.7}, "colour_CIELAB": {"L*": 73, "a*": 0, "b*": 8, "C*": 8}, "sunlight_absorbed_by_an_opaque_piece_percent": 56, "daylight_through_a_10_nm_film_percent": 36, "absorption_of_a_small_sphere_in_water_um2_per_um3": {"400 to 700 nm": 21, "700 to 1350 nm": 10}, "mean_interband_ε2_from_800_to_2500_nm": 4.2}, "ground_state": {"method": "r²SCAN", "program": "our DFT code", "energy_above_hull_meV_per_atom": 26, "magnetic_order": "ferromagnetic", "kind_of_order_is_decided_in_this_method": false}, "repeats": [{"of": "a metal's optical spectrum", "report": ["Where the record gives no value, any figure that this repeat has for it isn't a value either.", "Optical spectrum by independent particles, in VASP with r²SCAN, on the structure that r²SCAN relaxed in our DFT code, without local fields or spin–orbit coupling. It takes from our DFT code what the highest bands add to ε₁. The free electrons' damping isn't calculated, but taken as 0.1 eV. VASP smears the transitions by 0.22 eV, against 0.1 in our DFT code, so more of the lowest ones' absorption can show at 0.5 eV.", "The free electrons' plasma energy is 2.99 eV. The mean ε₁ first rises through zero at 1.05 eV, but with an ε₂ of 4.4 that is too damped to count as a plasmon. With such a loss a zero counts only if its width is under a fifth of its energy, and this one's width is 0.27 eV, which depends on the assumed damping. The lowest zero that is sharp, or has little loss, is the plasmon at 10.90 eV.", "The transitions between bands give a mean ε₂ of 19 at 0.5 eV, 3.6 at 1 eV, 15 at 2 eV, 9.0 at 3 eV and 4.8 at 5 eV. Up to 8 eV, it has a peak of 15 at 1.9 eV. It is already over 1 at 0.3 eV, the lowest energy that is looked at, so no onset is given. A clear window, in which it stays under 1 just above the plasmon, is looked for only where the plasmon lies under 5 eV.", "At 633 nm (1.96 eV) the mean ε is 4.1 + 15i, which carries no surface plasmon at this wavelength, so that the quality −ε₁/ε₂ counts as 0, and a flat surface reflects 45%, as a mean over polarisations.", "It reflects 39% at 450 nm, 45% at 550 nm and 44% at 650 nm. In daylight that is a lightness L* of 72, with a* = 0 (red is positive and green negative) and b* = 6 (yellow is positive and blue negative), for a chroma of 6.", "An opaque piece absorbs 57% of sunlight (AM1.5G), and a free film 10 nm thick would pass 35% of daylight.", "A sphere of it in water, far smaller than the wavelength, has a cross-section for absorption, in μm² for each μm³, of 21 from 400 to 700 nm and 9.3 from 700 to 1350 nm, as means over photon energy. Between 0.5 and 5 eV its most prominent peak is at 0.96 eV, where it is 22 and ε is −3.1 + 4.6i. By 5 eV it has risen further, to 101. The sphere's plasmon needs ε₁ near −3.5 and a small ε₂.", "From 800 to 2500 nm the transitions between bands give a mean ε₂ of 6.3. Within that range their ε₂ is 19 at 0.5 eV, 5.4 at 0.75 eV, 3.6 at 1 eV, 4.8 at 1.25 eV and 8.5 at 1.5 eV.", "These values are from the mean of the spectra on several k-meshes, whose plasma energies are 2.9, 3.0 and 3.0 eV."]}], "notes_on_the_results": {"notes": ["With the transitions between bands, the lowest plasmon lies at 1.09 eV, where the mean ε₁ rises through zero and ε₂, with the free electrons' part, is 3.1. With such a loss a zero counts only if its width is under a fifth of its energy, and this one's width is 0.19 eV, which depends on the assumed damping.", "Up to 8 eV, the mean ε₂ of the transitions between bands has a local peak of 15 at 1.9 eV. It is already over 1 at 0.3 eV, the lowest energy that is looked at, so no onset is given. It is over 1 at the plasmon, so no clear window, in which it would stay under 1, opens there.", "Between 0.5 and 5 eV, a small sphere of it in water absorbs with its most prominent peak at 0.99 eV, where its cross-section for each volume is 32 μm² per μm³ and ε is −3.3 + 3.3i. By 5 eV that cross-section has risen further, to 103. The sphere's plasmon needs ε₁ near −3.5 and a small ε₂.", "The remaining notes are on the crystal's structure and ground state.", "The magnetic order is undecided, since a rougher run with opposed spins, which are slight within the atomic spheres, ended near or below parallel spins and wasn't followed up."]}, "run_times": {"this_property": ["Our DFT code, r²SCAN single point with independent-particle optics (9 atoms, 7×7×7 k-mesh, 143 bands, k·p interpolation between the k-points, spin-polarised): 1.8 min on 4 vCPUs (AMD EPYC)."]}}